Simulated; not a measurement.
{"formula": "KTiSn2Cl8", "space_group": "P2/m", "property": "refractive index and optical absorption", "method": {"name": "r²SCAN+U+rVV10 by independent particles, moved to HSE06's gap, without excitons, local fields, phonons or spin–orbit coupling", "program": "dft", "known_error": "We have no test on magnets, and in our tests on 54 other crystals with direct gaps over 1.2 eV, it missed the refractive index measured below the gap by 3% on average."}, "notes": ["In a magnet one shift for all transitions is crude, and those within an ion's own shell, which colour many such crystals, are missing.", "The onsets share the error of HSE06's gap. In our tests on 44 magnetic insulators of 3d metals, HSE06 missed the measured gap, mostly an edge of absorption, by 0.7 eV on average, and was usually too wide.", "The remaining notes are on the crystal's structure and ground state.", "In our tests on five chlorides and bromides, the gap in r²SCAN with a U was up to 1.5 eV too narrow.", "r²SCAN+U+rVV10 can choose the wrong magnetic order, or give one to a crystal that really has none.", "A U can give moments to a compound with one d electron that really has none, as it does the metal SrVO₃, and VO₂, whose ions really pair."], "caution": "Some of these results are doubtful; see the notes after them.", "structure": {"cell": {"a": 6.3, "b": 8.26, "c": 6.564, "beta": 92.14}, "sites": [["K", "1a", 0, 0, 0], ["Ti", "1b", 0, 0.5, 0], ["Sn", "2l", 0.5, 0.2575, 0.5], ["Cl", "2m", 0.2717, 0, 0.6238], ["Cl", "2n", 0.1976, 0.5, 0.6945], ["Cl", "4o", 0.2427, 0.2897, 0.1421]], "relaxed_in": "r²SCAN+U+rVV10 (U = 1.4 eV on Ti)", "starting_structure": "a calculated one from the Alexandria database"}, "values": {"refractive_index_at_long_wavelengths": 1.97, "electronic_permittivity": 3.87, "refractive_index_at_589_nm": 2.05, "refractive_index_at_589_nm_by_polarisation": {"along b": 2.02, "along a": 2.05, "along c": 2.08}, "birefringence_at_long_wavelengths": 0.041, "birefringence_at_589_nm": 0.065, "abbe_number": null, "onset_of_direct_absorption_at_1_per_μm_eV": 2.77, "onset_above_band_gap_eV": 0.23, "onset_of_direct_absorption_at_10_per_μm_eV": 3.92, "direct_absorption_at_589_nm_per_μm": 0, "efficiency_of_an_ideal_solar_cell_0.5_μm_thick_by_direct_absorption_percent": 3.3}, "ground_state": {"method": "r²SCAN+U+rVV10", "program": "dft", "energy_above_hull_meV_per_atom": 71, "magnetic_order": "antiferromagnetic"}, "notes_on_the_results": {"notes": ["Every transition is moved up by 0.85 eV, which makes the least direct gap 2.57 eV, as in HSE06. The band gap in HSE06 is 2.54 eV, and without phonons nothing is absorbed between the two.", "The transition across r²SCAN+U+rVV10's least direct gap is forbidden or nearly so: its Kane energy 2|p|²/m is under 0.01 eV. The first transition at that point whose mean Kane energy is 1 eV or more lies 2.23 eV higher.", "Some polarisation reaches 1 per μm at 2.74 eV, but from 2.85 to 3.19 eV none does, and only at 3.25 eV do they all. The first polarisation lies at 12° from c and the last along b, 90° apart. In between, the strongest absorption falls back to 0.00 per μm, at 3.00 eV.", "Up to 10 eV, the mean ε₂, smoothed by 0.1 eV, has peaks of 4.4 at 5.2 eV, 4.7 at 6.6 eV and 3.7 at 7.7 eV.", "The mean index rises by 0.0767 from 656 to 486 nm, for an Abbe number of 13.7, which doesn't count, since the crystal absorbs at or near those wavelengths.", "Sunlight (AM1.5G) offers 5.7 mA/cm² above the band gap of 2.54 eV, of which a film 500 nm thick on a mirror, with no reflection at its front, absorbs 1.6. With only the radiative loss of a perfect absorber with that gap, a film's efficiency would be 3.3%.", "A weaker band lies below the main absorption, and the onset at 1 per μm may be either's."]}, "run_times": {"this_property": ["HSE06 single point with band energies (24 atoms, 12 k-points, bands at 3 k-points, spin-polarised): 43 s on 32 vCPUs (Intel Xeon).", "r²SCAN+U+rVV10 single point with independent-particle optics (24 atoms, 54 k-points, 236 bands, k·p interpolation between the k-points, spin-polarised): 3.1 min on 16 vCPUs (Intel Xeon).", "r²SCAN+U+rVV10 single point with independent-particle optics (24 atoms, 54 k-points, 1 k-point for the optics, 54 empty bands, spin-polarised): 1.8 min on 16 vCPUs (Intel Xeon).", "Together these used 1.7 vCPU-hours."]}}